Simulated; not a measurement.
{"formula": "TlMn3Br8", "space_group": "R-3m", "property": "relaxed structure and formation energy", "method": {"name": "r²SCAN+U+rVV10 (U = 1.7 eV on Mn)", "program": "our DFT code", "known_error": "On oxides and halides with a U in our tests, it missed measured formation enthalpies by 0.03 eV per atom and volumes by 2% on average. Its competing phases and elements may have used any of our builds. Put on one zero, their energies agreed within 0.13 meV per atom in nine of ten, but about one magnetic run in fifty ended in another state."}, "notes": ["The values with spin–orbit coupling rest on a further run, with no atom moved and the spins started along c. All the others leave it out. In our tests on six compounds, our DFT code and VASP differed by 0.01 eV per atom on average in the coupling's effect on the formation energy.", "The hull is built from a list of measured and predicted phases of these elements, in the same method. Most of those were relaxed by a learned potential and then loosely by DFT, which in a few left the potential's cell as it was.", "The energies of the metals with a U, and of O₂, F₂ and Cl₂, each have a shift that is fitted to measured formation enthalpies.", "The states at the Fermi level are averaged over about 0.1 eV.", "A label such as Br1 counts that element's sites, in the structure's order.", "The formation energy is relative to hcp Tl, Mn's fitted energy and solid Br₂.", "Our list of phases has no other structure of this formula, so none was compared.", "r²SCAN+U+rVV10 can choose the wrong magnetic order, or give one to a crystal that really has none."], "caution": "Some of these results are doubtful; see the notes after them.", "structure": {"cell": {"a": 7.952, "c": 18.76}, "sites": [["Tl", "3a", 0, 0, 0], ["Mn", "9e", 0.5, 0, 0], ["Br", "6c", 0, 0, 0.2529], ["Br", "18h", 0.1538, 0.8462, 0.584]], "relaxed_in": "r²SCAN+U+rVV10 (U = 1.7 eV on Mn)", "before_relaxation": {"source": "a calculated one from the Alexandria database", "space_group": "C2/m", "cell": {"a": 13.93, "b": 8.046, "c": 8.328, "beta": 124.81}, "sites": [["Tl", "2a", 0, 0, 0], ["Mn", "2b", 0, 0.5, 0], ["Mn", "4e", 0.25, 0.25, 0], ["Br", "4i", 0.2582, 0, 0.2255], ["Br", "4i", 0.2586, 0, 0.7814], ["Br", "8j", 0.0137, 0.2721, 0.7746]]}}, "values": {"formation_energy_eV_per_atom": -1.073, "energy_above_hull_meV_per_atom": 52, "band_gap_eV": 0.0, "states_at_fermi_level_per_eV_per_atom": 0.26, "unenhanced_sommerfeld_coefficient_mJ_per_K2_per_mol_of_atoms": 0.61, "density_g_per_cm3": 4.89, "volume_Å3_per_atom": 28.53, "magnetic_order": "ferromagnetic", "kind_of_order_is_decided_in_this_method": false, "net_moment_μB_per_formula_unit": 14.6, "formation_energy_with_spin_orbit_eV_per_atom": -1.06, "band_gap_with_spin_orbit_eV": 0.0, "states_at_fermi_level_with_spin_orbit_per_eV_per_atom": 0.26, "dimensions_of_bonding": 2, "is_polar": false, "nearest_neighbours_Å": {"Mn–Br": 2.7, "Tl–Br": 2.92}, "neighbours": {"Tl": "6 Br at 2.92 Å [TlBr₆ octahedron, angles 86 to 94°]", "Mn": "6 Br (4 at 2.70 and 2 at 2.75 Å) [MnBr₆ octahedron, angles 86 to 94°]", "Br1": "3 Mn at 2.75 Å", "Br2": "2 Mn at 2.70 Å and 1 Tl at 2.92 Å"}, "shortest_distances_of_other_pairs_Å": {"Tl–Mn": 3.98, "Mn–Mn": 3.98}, "lowest_mixture_of_other_formulas": [{"formula": "MnBr2", "space_group": "P-3m1", "share_of_atoms": 0.625, "formation_energy_eV_per_atom": -1.259, "structure_is_from": "the Materials Project"}, {"formula": "TlMnBr3", "space_group": "Pnma", "share_of_atoms": 0.208, "formation_energy_eV_per_atom": -1.159, "structure_is_by_analogy": true}, {"formula": "TlBr3", "space_group": "C2/m", "share_of_atoms": 0.167, "formation_energy_eV_per_atom": -0.577, "structure_is_by_analogy": true}], "energy_above_that_mixture_meV_per_atom": 52}, "notes_on_the_results": {"notes": ["DFT reaches this structure both by itself and after a learned potential has taken the relaxation's first steps. No distortion of lower symmetry was looked for, except any that an order of spins or orbitals brings, so the crystal may be unstable against one.", "The crystal's relaxation began in space group C2/m with 12 atoms in the primitive cell, and ended within 0.03 Å of the higher symmetry of space group R-3m.", "Through its 6 Br, Tl shares edges with 6 Mn. Through its 6 Br, Mn shares edges with 2 Tl and 4 Mn.", "The strongest bonds, judged by their lengths, form layers, and the shortest contact between those is Br–Br at 3.80 Å.", "The magnetic order is undecided, since the lowest states are too close to rank with confidence.", "Occupations of the d shells' natural orbitals, out of 1 for each spin, with U = 1.7 eV on Mn: Mn, majority 1.00 × 5 and minority 0.10 × 2, 0.03, 0.02 × 2.", "The electrons with a U may settle in several states, and this is the lowest that a search found in this cell.", "Its Fermi level lies about 0.4 eV below a gap of about 2.3 eV, with 1 hole between them for every 12 atoms.", "The crystal comes out as a metal with its U, which suits insulators: a U favours moments, and an order of charges or orbitals that would open a gap can be missed."]}, "run_times": {"relaxation_and_ground_state": ["The learned potential PET-OMat, first guess at the structure, which DFT may not use (12 atoms): 11 s on 4 vCPUs (Intel Xeon).", "Our DFT code, r²SCAN+U+rVV10 single point, 6 runs (12 atoms, spin-polarised): from 15 s (16 k-points, light settings) to 40 s (3×3×3 k-mesh) on 4 vCPUs (Intel Xeon), summing to 2.8 min.", "Our DFT code, r²SCAN+U+rVV10 single point, 14 runs (spin-polarised, light settings): from 9 s (12 atoms, 48 k-points) to 31 s (24 atoms, 32 k-points) on 16 vCPUs (Intel Xeon), summing to 3.9 min.", "Our DFT code, r²SCAN+U+rVV10 search for the lowest filling of the orbitals, 3 runs (12 atoms, spin-polarised, light settings): from 38 s (2×2×2 k-mesh) to 1.7 min (9 k-points) on 4 vCPUs (Intel Xeon), summing to 3.9 min.", "Our DFT code, r²SCAN+U+rVV10 relaxation, 8 runs (spin-polarised): from 9 s (12 atoms, 48 k-points, 2 steps) to 76 s (12 atoms, 5×5×5 k-mesh, 5 steps) on 16 vCPUs (Intel Xeon), summing to 5.2 min.", "Our DFT code, r²SCAN+U+rVV10 single point with band energies, 3 runs (12 atoms, 320 k-points, spin-polarised): from 26 s (bands at 42 k-points) to 58 s (bands at 172 k-points) on 16 vCPUs, summing to 1.9 min.", "Our DFT code, r²SCAN+U+rVV10 single point with density of states (12 atoms, 60 k-points, 480-point k-mesh for the density of states, spin-polarised): 24 s on 16 vCPUs (Intel Xeon).", "Our DFT code, r²SCAN+U+rVV10+SOC single point with density of states (12 atoms, 60 k-points, 480-point k-mesh for the density of states): 54 s on 16 vCPUs (Intel Xeon).", "Together these used 3.7 vCPU-hours."]}}